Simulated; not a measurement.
{"formula": "InSbSe3", "space_group": "Pnma", "property": "effective masses", "method": {"name": "r²SCAN+rVV10 without spin–orbit coupling or phonons, as the bare bands' conductivity masses, averaged over each edge's carriers at 300 K", "program": "The DFT code and BoltzTraP2 26.3.1", "known_error": "In our tests against HSE06 with spin–orbit coupling, r²SCAN's mean masses were 8% off for the electrons of 12 semiconductors and 13% off for the holes of nine, which were mostly too light."}, "notes": ["A carrier's mass is the harmonic mean over directions.", "The distance to the next band is the least at one k-point, among the states within 0.1 eV of the edge.", "Spin–orbit coupling on its heavy atoms can change the masses markedly.", "Coordinates of k are in the reciprocal axes of the conventional cell.", "The remaining notes are on the crystal's structure and ground state.", "The gap in r²SCAN+rVV10 is typically 20 to 30% too narrow, by our tests."], "structure": {"cell": {"a": 9.744, "b": 4, "c": 13.904}, "sites": [["In", "4c", 0.1481, 0.25, 0.0454], ["Sb", "4c", 0.0288, 0.25, 0.6429], ["Se", "4c", 0.0048, 0.25, 0.8811], ["Se", "4c", 0.161, 0.25, 0.4771], ["Se", "4c", 0.3065, 0.25, 0.2069]], "relaxed_in": "r²SCAN+rVV10", "starting_structure": "a calculated one from the Materials Project"}, "values": {"electron_mass_mₑ": 0.39, "electron_masses_by_direction_mₑ": {"along b": 0.19, "along c": 0.59, "along a": 1.2}, "electron_density_of_states_mass_mₑ": 0.79, "effective_density_of_conduction_states_at_300_K_per_cm3": 1.8e+19, "conduction_bottom_at": "near k = (0.22, 0, 0)", "distance_to_the_next_conduction_band_eV": 0.28, "hole_mass_mₑ": 0.98, "hole_masses_by_direction_mₑ": {"along b": 0.55, "along a": 1.4, "along c": 1.9}, "hole_density_of_states_mass_mₑ": 4.7, "effective_density_of_valence_states_at_300_K_per_cm3": 2.5e+20, "valence_top_at": "near k = (0.33, 0.12, 0)", "distance_to_the_next_valence_band_eV": 0.0}, "ground_state": {"method": "r²SCAN+rVV10", "program": "dft", "energy_above_hull_meV_per_atom": 0, "magnetic_order": "none"}, "run_times": {"this_property": ["r²SCAN+rVV10 single point with band energies, 6 runs (20 atoms, 20 k-points): from 11 s (bands at 28 k-points) to 50 s (bands at 320 k-points) on 16 vCPUs (AMD EPYC), summing to 3.7 min.", "r²SCAN+rVV10 single point with band energies (20 atoms, 20 k-points, bands at 2 k-points): 15 s on 4 vCPUs (AMD EPYC).", "BoltzTraP2, band interpolation and Boltzmann transport (20 atoms, 13 bands, 666 irreducible k-points): 12 s on 4 vCPUs (AMD EPYC).", "Together these used 60 vCPU-minutes."]}}